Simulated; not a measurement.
{"formula": "SrLa4Te5", "space_group": "I4/mmm", "property": "relaxed structure and formation energy", "method": {"name": "r²SCAN+rVV10", "program": "dft", "known_error": "On compounds with a large volume per atom in our tests, it missed measured formation enthalpies by 0.06 eV per atom and volumes by 1.7% on average. Its competing phases and elements may have used one too. Put on one zero, their energies agreed within 0.13 meV per atom in nine of ten, but about one magnetic run in fifty ended in another state."}, "notes": ["A learned potential took the relaxation's first steps, and DFT finished it. No distortion of lower symmetry was looked for, except any that an order of spins or orbitals brings, so the crystal may be unstable against one.", "The values with spin–orbit coupling rest on a further run, with no atom moved. All the others leave it out.", "The hull is built from a list of measured and predicted phases of these elements, in the same method. Most of those were relaxed by a learned potential and then loosely by DFT, which in a few left the potential's cell as it was.", "The states at the Fermi level are averaged over about 0.1 eV.", "A label such as La1 counts that element's sites, in the structure's order.", "The formation energy is relative to fcc Sr (ferromagnetic in r²SCAN+rVV10, unlike the real metal; the moments lower that metal by about 8 meV per Sr atom), double hcp La and trigonal Te.", "Our list of phases has no other structure of this formula, so none was compared."], "structure": {"cell": {"a": 4.585, "c": 32.529}, "sites": [["Sr", "2a", 0, 0, 0], ["La", "4e", 0, 0, 0.2004], ["La", "4e", 0, 0, 0.3984], ["Te", "2b", 0, 0, 0.5], ["Te", "4e", 0, 0, 0.1003], ["Te", "4e", 0, 0, 0.2996]], "relaxed_in": "r²SCAN+rVV10", "before_relaxation": {"source": "a calculated one from the Alexandria database", "space_group": "I4/mmm", "cell": {"a": 4.601, "c": 32.648}, "sites": [["Sr", "2a", 0, 0, 0], ["La", "4e", 0, 0, 0.2007], ["La", "4e", 0, 0, 0.3981], ["Te", "2b", 0, 0, 0.5], ["Te", "4e", 0, 0, 0.1005], ["Te", "4e", 0, 0, 0.2996]]}}, "values": {"formation_energy_eV_per_atom": -1.866, "energy_above_hull_meV_per_atom": 15, "cohesive_energy_eV_per_atom": 5.0, "band_gap_eV": 0.0, "states_at_fermi_level_per_eV_per_atom": 0.61, "unenhanced_sommerfeld_coefficient_mJ_per_K2_per_mol_of_atoms": 1.44, "density_g_per_cm3": 6.22, "volume_Å3_per_atom": 34.19, "magnetic_order": "none", "formation_energy_with_spin_orbit_eV_per_atom": -1.86, "band_gap_with_spin_orbit_eV": 0.0, "states_at_fermi_level_with_spin_orbit_per_eV_per_atom": 0.61, "dimensions_of_bonding": 3, "is_polar": false, "nearest_neighbours_Å": {"La–Te": 3.21, "Sr–Te": 3.24}, "neighbours": {"Sr": "6 Te (4 at 3.24 and 2 at 3.26 Å) [SrTe₆ octahedron]", "La1": "6 Te (1 at 3.23, 4 at 3.24 and 1 at 3.26 Å) [LaTe₆ octahedron]", "La2": "6 Te (1 at 3.21, 4 at 3.24 and 1 at 3.31 Å) [LaTe₆ octahedron]", "Te1": "4 Sr at 3.24 Å and 2 La at 3.31 Å", "Te2": "5 La (4 at 3.24 and 1 at 3.26 Å) and 1 Sr at 3.26 Å", "Te3": "6 La (1 at 3.21, 1 at 3.23 and 4 at 3.24 Å)"}, "lowest_mixture_of_other_formulas": [{"formula": "LaTe", "space_group": "Fm-3m", "share_of_atoms": 0.8, "formation_energy_eV_per_atom": -1.842, "structure_is_from": "the Materials Project"}, {"formula": "SrTe", "space_group": "Fm-3m", "share_of_atoms": 0.2, "formation_energy_eV_per_atom": -2.04, "structure_is_from": "the Materials Project"}], "energy_above_that_mixture_meV_per_atom": 15}, "notes_on_the_results": {"notes": ["Through its 6 Te, Sr shares edges with 4 Sr and 8 La, and corners with 4 Sr (Sr–Te–Sr 180°) and 2 La. Through its 6 Te, La1 shares edges with 12 La, and corners with 1 Sr and 5 La (La–Te–La 180°). Through its 6 Te, La2 shares edges with 4 Sr and 8 La, and corners with 6 La (La–Te–La 178 to 180°).", "No lower state came from starting with parallel or opposed spins."]}, "run_times": {"relaxation_and_ground_state": ["The learned potential PET-MAD, first guess at the structure, which DFT may not use (10 atoms): 15 s on 4 vCPUs (AMD EPYC).", "r²SCAN+rVV10 single point, 9 runs (10 atoms): from 15 s (128 k-points, light settings) to 40 s (128 k-points, spin-polarised, light settings) on 4 vCPUs (AMD EPYC), summing to 3.9 min.", "r²SCAN+rVV10 single point, 2 runs (20 atoms, 64 k-points, spin-polarised, light settings): 13 to 16 s each on 16 vCPUs (AMD EPYC).", "r²SCAN+rVV10 relaxation (10 atoms, 128 k-points, 6 steps): 16 s on 16 vCPUs (AMD EPYC).", "r²SCAN+rVV10 single point with band energies (10 atoms, 144 k-points, bands at 91 k-points): 14 s on 16 vCPUs (AMD EPYC).", "r²SCAN+rVV10 single point with density of states (10 atoms, 81 k-points, 648-point k-mesh for the density of states): 14 s on 16 vCPUs (AMD EPYC).", "r²SCAN+rVV10+SOC single point with density of states (10 atoms, 81 k-points, 648-point k-mesh for the density of states): 40 s on 16 vCPUs (AMD EPYC).", "Together these used 47 vCPU-minutes."]}}